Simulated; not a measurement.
{"formula": "SrNiGe", "space_group": "C2/m", "property": "relaxed structure and formation energy", "method": {"name": "r²SCAN", "program": "dft", "known_error": "On alloys and other crystals with few anions or none in our tests, it missed measured formation enthalpies by 0.05 eV per atom and volumes by 1.5% on average. Its competing phases and elements may have used any of our builds. Put on one zero, their energies agreed within 0.13 meV per atom in nine of ten, but about one magnetic run in fifty ended in another state."}, "notes": ["A learned potential took the relaxation's first steps, and DFT finished it. No distortion of lower symmetry was looked for, except any that an order of spins or orbitals brings, so the crystal may be unstable against one.", "The hull is built from a list of measured and predicted phases of these elements, in the same method. Most of those were relaxed by a learned potential and then loosely by DFT, which in a few left the potential's cell as it was.", "In our tests the cohesive energies of 22 transition metals missed by 0.4 eV per atom on average, and a compound carries its elements' errors in proportion.", "The states at the Fermi level are averaged over about 0.1 eV.", "The formation energy is relative to fcc Sr (ferromagnetic in r²SCAN, unlike the real metal; the moments lower that metal by about 8 meV per Sr atom), ferromagnetic fcc Ni and diamond Ge."], "structure": {"cell": {"a": 11.815, "b": 4.148, "c": 5.706, "beta": 104.07}, "sites": [["Sr", "4i", 0.1063, 0, 0.3071], ["Ni", "4i", 0.206, 0, 0.8781], ["Ge", "4i", 0.3773, 0, 0.1896]], "relaxed_in": "r²SCAN", "before_relaxation": {"source": "a calculated one from the Alexandria database", "space_group": "C2/m", "cell": {"a": 11.816, "b": 4.205, "c": 5.724, "beta": 103.98}, "sites": [["Sr", "4i", 0.1074, 0, 0.3088], ["Ni", "4i", 0.205, 0, 0.8769], ["Ge", "4i", 0.38, 0, 0.1883]]}}, "values": {"formation_energy_eV_per_atom": -0.549, "energy_above_hull_meV_per_atom": 5, "cohesive_energy_eV_per_atom": 3.99, "band_gap_eV": 0.0, "states_at_fermi_level_per_eV_per_atom": 0.54, "unenhanced_sommerfeld_coefficient_mJ_per_K2_per_mol_of_atoms": 1.28, "density_g_per_cm3": 5.36, "volume_Å3_per_atom": 22.6, "magnetic_order": "none", "dimensions_of_bonding": 3, "is_polar": false, "nearest_neighbours_Å": {"Ni–Ge": 2.29, "Sr–Ni": 2.96}, "neighbours": {"Sr": "5 Ni at 2.96 to 3.58 Å, 7 Ge at 3.34 to 3.56 Å and 2 Sr at 3.72 and 3.78 Å", "Ni": "3 Ge (2 at 2.29 and 1 at 2.35 Å), 2 Ni at 2.57 Å and 5 Sr at 2.96 to 3.58 Å", "Ge": "3 Ni (2 at 2.29 and 1 at 2.35 Å) and 7 Sr at 3.34 to 3.56 Å"}, "shortest_distances_of_other_pairs_Å": {"Ge–Ge": 3.86}, "lowest_mixture_of_other_formulas": [{"formula": "SrNi3Ge2", "space_group": "P6_3/mmc", "share_of_atoms": 0.667, "formation_energy_eV_per_atom": -0.455, "structure_is_from": "the Materials Project"}, {"formula": "Sr2Ge", "space_group": "Pnma", "share_of_atoms": 0.333, "formation_energy_eV_per_atom": -0.649, "structure_is_from": "the Materials Project"}], "energy_above_that_mixture_meV_per_atom": -29}, "measured": ["Measured on SrNiGe (Pnma): volume 22.71 Å³/atom (293 K, diffraction)."], "notes_on_the_results": {"notes": ["The crystal lies 5 meV per atom above another structure of this formula, one built by analogy with a form of SrPtGe, in space group P2_13. That structure has a formation energy of −0.554 eV per atom and 21.8 Å³ per atom, and is listed with 12 atoms in its primitive cell. On its own mesh of k-points, that structure's gap is zero in r²SCAN.", "Another structure of this formula, a measured one (COD 4335169) in space group Pnma, lies 2 meV per atom below the crystal, which counts as a tie, and has nearly the same volume.", "No lower state came from starting with parallel or opposed spins."]}, "run_times": {"relaxation_and_ground_state": ["The learned potential PET-OMat, first guess at the structure, which DFT may not use (6 atoms): 10 s on 4 vCPUs (AMD EPYC).", "r²SCAN single point, 9 runs (6 atoms): from 9 s (240 k-points, light settings) to 27 s (720 k-points) on 4 vCPUs (AMD EPYC), summing to 2.4 min.", "r²SCAN single point, 4 runs (12 atoms, 120 k-points, spin-polarised, light settings): 8 to 9 s each on 16 vCPUs (AMD EPYC), summing to 35 s.", "r²SCAN relaxation (6 atoms, 360 k-points, 5 steps): 11 s on 16 vCPUs (AMD EPYC).", "r²SCAN single point with band energies (6 atoms, 360 k-points, bands at 501 k-points): 9 s on 16 vCPUs (AMD EPYC).", "Together these used 25 vCPU-minutes."]}}